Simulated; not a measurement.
{"film": "CuAl", "face": "η₂-CuAl(001)", "precursor": "Cu(dmap)2", "co_reactants": ["AlCl3", "H2"], "abbreviations": {"Hdmap": "1-dimethylamino-2-propanol, C5H13NO", "dmap": "1-dimethylamino-2-propoxide, C5H12NO"}, "about": "A calculated cycle of thermal atomic layer deposition (ALD), in growth on one face of the film itself, so it says nothing of nucleation on another material. Its values are calculated, and use a measurement only where they say so. The precursor and the process may never have been tried, and volatility wasn't calculated. * marks an adsorbed species, (g) a gas and (s) a solid. Formulas show which atoms are joined, and no multiple bonds.", "caveat": "In rev-vdW-DF2's tests of this slab with Cl, CO and an adatom, a finer k-mesh than the energies' moved an energy of adsorption by up to 0.02 eV (1.6%), a wider cell (where the site was the same) by 0.01 eV (1.1%), and more held layers by 0.05 eV (3.6%), where the percentages are of those energies' mean size. The film is taken to be this form of the crystal, though it may grow in another, or be amorphous.", "series": ["Thermal ALD on η₂-CuAl(001) with AlCl3 and then H2, in which the metal's precursor changes", "Thermal ALD on η₂-CuAl(001) from Cu(dmap)2, in which the co-reactant changes", "Thermal ALD from Cu(dmap)2 and AlCl3 and then H2, in which the film or its face changes"], "conditions": "Cu(dmap)2 at 10 Pa for 2 s, then AlCl3 at 100 Pa for 10 s, then H2 at 100 Pa for 10 s, each followed by 5 s in vacuum. Single AlCl3 units are in equilibrium with larger molecules, which are taken to land as such units with no barrier.", "method": {"slab": "The slab was cut from the crystal at rev-vdW-DF2's lattice (a = 12.064, b = 4.085, c = 6.914 Å), and is 11.3 Å thick, with its lowest 70% of atoms held and Al and Cu outermost. That cell is monoclinic, with β = 124.9°. In rev-vdW-DF2 it had the lowest surface energy of 43 endings of 6 low-index faces that aren't polar, each in its smallest cell, at chemical potentials midway between those of the film's equilibria with its two neighbouring solids.", "dft": "Plane-wave PAW DFT in our DFT code. Each adsorbed fragment and each step was calculated alone on a slab about 11 to 14 Å wide. Learned potentials proposed poses and paths, and rev-vdW-DF2 gave the structures and the adsorbates' harmonic vibrations. r²SCAN+rVV10, optB88-vdW and RPBE are single points on those. optB88-vdW is close kin to rev-vdW-DF2, so their agreement shows little. RPBE has no dispersion, and can leave a molecule unbound on those structures, which acts as a false barrier to its landing, so its kinetics means little for bulky precursors.", "network": "The steps were listed by rule: the loss of each ligand, the scissions of small fragments, chosen transfers of H and of ligands, and the ways to volatile products. A step outside that list may be faster. A metal complex or silane that any of our cycles doses is taken only in the pose in which it lands, even where a step makes it on the face. Some have a form that is lower by 0.2 to about 2 eV, so such a step can be far too slow. A larger ligand breaks down only by the one or two routes that a rough search with the learned potential PET-MAD found easiest, and takes H in one order. That choice matters: for one Ru precursor, adding other cycles' carbon fragments cut the growth 7 to 600 times, and the precursor's own deposition thousands of times. The co-reactant by itself runs on all this cycle's steps, which depend on the precursor's ligands, so its own deposit, and whether growth counts as self-limited, can differ greatly between cycles on one face.", "rates": "Harmonic transition-state theory, on the adsorbates' own modes less a saddle's lowest, with those under 50 cm⁻¹ raised to that, and ideal gases with their full entropy. There's no tunnelling, and equivalent paths count once. Diffusion and a molecule's landing in its adsorbed state are assumed to have no barrier. An atom joins or leaves a solid, with no barrier, as a bare adatom. On a flat face a lone one usually lies well above the solid, so the last ligand may leave more easily at a real step or island. A metal atom can also do so with one of the face's O, as at a kink, and in a further run with one halogen. Either can give etching, which may or may not be real. Where DFT's layers of a compound film's own elements, or of Al or Zn, gather into islands, atoms also pass straight between those and the solids, which can speed etching as well as growth, though a step's values are a lone adatom's. Other atoms first have to leave theirs.", "simulation": "Our own mean-field rate equations, with 15 sites a nm² and nothing fitted to measurements, ran from the clean face for up to 100 cycles. Residues can go on building up for thousands, so even a growth that isn't marked as still changing may later fall, or stop. By-products never return, one with a metal, Si or B but no C or H leaves no faster than its vapour pressure in that functional allows (where it isn't also a reactant, and the calculated solids and 100 Pa of O2 can make it up; RPBE's is often many powers of ten above the others', and can give false etching), and the face keeps its structure. In a cycle, residues stay on top and block the face, and a solid that their chemical potentials favour is only noted. The precursor was also run by itself, on the steps that all its cycles on this face share, and once more with its metal's carbides, nitrides, oxides and phosphides free to grow and one atomic layer of the film within reach. Any carbon of its own can also become graphite, with no barrier, in a third such run, and in no other. In those three its own O, and its N except on a nitride, are crowded as its other fragments are. No other solid has a surface of its own, so the model can miss the growth of an oxide that ends a real window. The cycles ended sooner only where they repeated exactly, or were very slow to integrate. Any others are marked as still changing if their deposit varied by over 5% plus 0.005 atoms a nm² in the last 30, unless they swing. A swing's mean can depend on the time steps. The metal and each calculated compound of the film's two elements can grow, with no barrier to nucleation or to mixing, though a bare metal atom reaches a compound only through its pure solid, and one atomic layer of the earlier film can react in each cycle, or in the whole of a reactant's run by itself. Many windows rest on that depth. Bare foreign adatoms that are under 1e-20 a site name no solid, unless the face also holds islands of them, or bare carbon chains.", "crowding": "A fragment's binding weakens as in DFT's layers of it, or of one with the same two or more atoms other than H, and steeply beyond the densest, which a small cell can make too sharp for a large ligand. Any other, and NH3, is raised by the layer's spreading pressure times its van der Waals footprint, and if it's volatile by at most its binding. Any attraction in DFT's layers is left out, unless single atoms gather into islands. A gas with a calculated vapour pressure counts as volatile above 1e-4 Pa, a sharp switch that can itself start or stop the growth. Only this cycle's own layers lend their curves, so another cycle on this face may crowd the same fragment differently. A molecule that may lie on top of the layer takes almost no room, so one that evaporates slowly can pile up past a layer. A metal complex's saddle is raised as its reactants are, and any other by the mean of its two sides. There are no hydrogen bonds between unlike species, so NH3 and H2O are hindered too much. In 5678 of our rev-vdW-DF2 calculations of a fragment or a saddle in a layer of another, made after this rule was chosen, the mean rise was 0.52 eV, and 0.80 eV by this rule, whose mean error was 0.50 eV (77% of the rises' mean size). 40% of those layers were of O, CO, Cl or F, and 75% on pure metals. A full layer can jam, since a step's products need their whole size in it, which can give a false lack of growth. Growth can be very sensitive to those sizes: making one residue 7% smaller cut one cycle's a hundredfold, and giving fragments that differ only in H their own sizes, in place of one, moved some onsets by over 200 K, in several functionals alike. The model also assumes that H crowds only H, that bare metal atoms crowd only each other, that a co-reactant's own O, N, halogen, Si, B, Al or Zn species crowd only each other (but for O beside a halide or oxide precursor), and that all the rest crowd each other. In DFT's layers those groups do crowd each other. The assumption stands in for a real layer's defects and for reactions on top of it, so the groups' amounts can add up to more than a real face holds. One further run has a single group. Where a layer was calculated in two cells, and its lone fragment binds more strongly in the wider one than in the narrower, that gain is left out, as is any smaller repulsion."}, "checks_against_measurements": ["This model missed our pass mark against published processes (70% of each outcome right, and temperatures within 50 K, better than guessing their median and 75% in order). So did an earlier version, whose cases guided its changes. It ran at its own doses, on flat faces, and is fitted to no case, but wasn't built blind to any. Growth counted, self-limited or not, at any temperature that the paper tried, unless one foreign solid stayed favoured. The figures are rev-vdW-DF2's. Its new cases are too few for a pass. Of 6 processes that grew the metal, it grew it in 3, but all of those are just old cases with one more dose. In 6 that grew an oxide or a nitride, it grew no metal, but nothing else either. For 7 precursors, its temperatures of decomposition were a mean 219 K from the published ones (42% of the absolute temperature; +162 K with its sign), or 120 K (23%; +40 K) if their carbon can become graphite, against 85 K for guessing their median. Many of the published ones are only upper bounds, and one is disputed. On the old cases, which are no test of the changes, it grew the metal in 19 of the 24 that did (RPBE in 4, and rev-vdW-DF2 in 2 if every adsorbate crowds every other), and wrongly in 3 of the 11 that didn't. It was off by 78 K (16%; +58 K) in 18 lowest reported temperatures of growth, against 47 K for guessing, and by 267 K (50%; +255 K) in 8 of decomposition, or 126 K (24%; +37 K) with graphite, against 86 K. Temperatures outside 50 to 650 °C count as those ends, and without graphite 9 of the 15 precursors didn't decompose below 650 °C. Most of the processes that grew the metal burn the ligands of Ru, Rh or Ir, and none confirms the model's growth from a chloride, or of a silicide or an aluminide.", "The model also missed our pass mark on published processes for Co, Cu, Ni, Pt, W and four nitrides, with no silicide or aluminide among them. They were listed beforehand, but the model was then changed after runs on closely related cycles, and a few weren't calculated. In rev-vdW-DF2 it grew the metal in 13 of 15 that did (7 if every adsorbate crowds every other, and 4 in RPBE), though two of those were only a Cu precursor's own decomposition. The count stayed at 13 until more of nitrogen's steps were added, which made it 14, but that came after these results had been seen, so the gain is no test. It grew the metal in just 2 of 12 more that had been set aside as poorer tests. It grew a conducting nitride in 2 of 10 that did, and only from 450 °C. Of 28 that gave an oxide, another nitride or nothing, it wrongly grew the conductor in 11 (4 with that crowding), and nothing in 14. With O₂ or O₃ as the only co-reactant, all 12 processes of Co, Cu, Ni and W really gave oxides, but it gave the metal in 7. It was off by a mean 122 K (23% of the absolute temperature; +89 K with its sign) in 11 lowest reported temperatures of growth, most of all on the nitrides, against 79 K for guessing their median. In 11 temperatures of decomposition, many only bounds and none on Cu or Ni, it was off by 264 K (51%; +264 K), or 135 K (26%; +84 K) with graphite, against 66 K. Those figures count as 650 °C the 2 that didn't grow below that, and the 7 that didn't decompose (1 with graphite).", "Against the tabulated enthalpies of 26 whole reactions of 12 precursors (halides, carbonyls and RuO₄), for each molecule of precursor, the mean absolute error was 1.57 eV (47% of the mean size) in rev-vdW-DF2, 1.59 (47%) in r²SCAN+rVV10, 1.94 (57%) in optB88-vdW and 1.76 (52%) in RPBE. Every one was too far uphill in every method, so the methods' spread doesn't show this error. VASP repeated three of them in all but RPBE, and was a further 0.05 to 0.36 eV uphill (2% to 13% of the error). In rev-vdW-DF2, 93 differences between them of over 0.3 eV (5.1 on average) were 15% off, and 95% had the right sign. So rev-vdW-DF2 missed our pass mark (0.5 eV and 15%). For 3 that burn two precursors' ligands, the mean absolute error was 5.53 eV (8.9% of the mean size) in rev-vdW-DF2, 4.46 (7.1%) in r²SCAN+rVV10, 5.67 (9.1%) in optB88-vdW and 4.88 (7.8%) in RPBE. So rev-vdW-DF2 missed our pass mark (the same).", "Against 15 barriers of small molecules on Ru, Rh, Ir and NiAl, derived from measurements (three are those of functionals that match molecular beams, one of them RPBE), the mean absolute error was 0.41 eV (46% of the mean size) in rev-vdW-DF2, 0.50 (55%) in r²SCAN+rVV10, 0.35 (39%) in optB88-vdW and 0.16 (18%) in RPBE. On average rev-vdW-DF2 put the 7 from the gas 0.56 eV (77%) too low, the 5 splittings on the surface 0.29 eV (31%) too low and the 3 recombinations 0.28 eV (22%) too high. In rev-vdW-DF2, 29 differences between them of over 0.2 eV (0.87 on average) were 58% off, and 86% had the right sign. So rev-vdW-DF2 missed our pass mark (0.2 eV and 25%, with differences under 50% off and 85% right in sign). RPBE met it. Trends between faces are barely tested. No measured case had a halogen, a precursor or a large ligand, or was on Mo or a silicide.", "Against 9 binding energies of H, O and small molecules on Ru, Rh and Ir, derived from measurements, the mean absolute error was 0.33 eV (29% of the mean size) in rev-vdW-DF2, 0.49 (43%) in r²SCAN+rVV10, 0.33 (29%) in optB88-vdW and 0.29 (25%) in RPBE. In rev-vdW-DF2, all of them were too strong. RPBE's error is mostly that of NH₃ and two alkanes, which it binds too weakly or not at all. In rev-vdW-DF2, 7 differences between them of over 0.2 eV (0.61 on average) were 25% off, and 100% had the right sign. So rev-vdW-DF2 missed our pass mark (0.2 eV and 25%, with differences under 50% off and 85% right in sign). Trends between faces are barely tested. No measured case had a halogen, a precursor or a large ligand, or was on Mo or a compound."], "this_network": {"fragments": 97, "steps": {"with a saddle": 148, "dropped, since a fragment of theirs falls apart by itself": 1}, "layers": 21}, "how_steps_are_given": "Each functional's list is the reaction energy and the barrier (electronic, in eV), and log10 of the rate constant per second at 200, 300 and 400 °C. All are for the bare face, and count from reactants that lie apart, so crowding changes them. A rate is the constant times each reactant's coverage, and a landing's is for one site at its dose's pressure. The bonds and the prefactor are rev-vdW-DF2's, and the prefactor goes with the electronic barrier at 300 °C. The lists of fastest steps rank only scissions, chosen transfers and desorption, and not additions or most other reverse steps, which may be faster.", "cycle": {"simulation": "rev-vdW-DF2's at 100 °C", "outcome": "self-limited growth, off the film's composition", "its last cycle's balance for each Cu atom, to two figures, without traces but with side reactions, which an endless supply of gas can make huge": "Cu(dmap)2(g) + 0.99 H2(g) → Cu(s) + 2 Hdmap(g)", "route": "One closed route along that cycle's net flows, for one unit of Cu. Others run beside it, so its net reaction needn't be the balance. On balance this route takes up no AlCl3.", "net": {"reaction": "Cu(dmap)2(g) + H2(g) → Cu(s) + 2 Hdmap(g)", "electronic energy, and free energy at 200, 300 and 400 °C with each gas at 1 bar, in eV": {"rev-vdW-DF2": [-1.51, -1.64, -1.71, -1.77], "r²SCAN+rVV10": [-1.37, -1.5, -1.57, -1.63], "optB88-vdW": [-1.33, -1.46, -1.53, -1.59], "RPBE": [-1.83, -1.96, -2.03, -2.09]}, "agreement": "The functionals agree on the sign at 300 °C, where they differ by up to 0.50 eV, or 29% of its mean size.", "by_other_methods": {"about": "Enthalpy at 298 K, partly from measurement. The gases and the solid's free atoms are in each method, in Gaussians, with rev-vdW-DF2's vibrations. The atoms condense by their elements' measured enthalpies of sublimation (CRC Handbook, 2000), and a compound forms from its elements in rev-vdW-DF2. It has no spin–orbit coupling, whose lowering of a heavy atom would put deposition further downhill. No rate or simulation uses it. Against the tabulated enthalpies of 12 reductions of gaseous halides and oxides by H₂, the mean absolute error was 0.46 eV (20% of the mean size) in ωB97M-V, 0.55 (23%) in ωB97M(2) and 0.35 (15%) in CCSD(T). So ωB97M-V missed our pass mark (0.5 eV and 15%). On the 26 reactions by which the slabs' methods were checked, the mean absolute error was 0.72 eV (21% of the mean size) in ωB97M-V, 0.85 (25%) in ωB97M(2) and 0.32 (9.4%) in CCSD(T). On the 3 that burn ligands, the mean absolute error was 1.68 eV (2.7% of the mean size) in ωB97M-V, 1.68 (2.7%) in ωB97M(2) and 0.32 (2.1%) in CCSD(T) (on the 1 that gave a value). No scored case had Rh or Ir.", "enthalpy_at_25_°C_eV": {"ωB97M-V": -1.23, "ωB97M(2)": -1.18}}}, "doses": [{"dose": "Cu(dmap)2", "sum": "Cu(dmap)2(g) → Cu(s) + 2 dmap*", "steps": [{"step": "Cu(dmap)2(g) → Cu(dmap)2*", "rev-vdW-DF2": [-5.0, 0.0, 3.7, 3.7, 3.6], "r²SCAN+rVV10": [-5.22, 0.0, 3.7, 3.7, 3.6], "optB88-vdW": [-5.29, 0.0, 3.7, 3.7, 3.6], "RPBE": [-2.72, 0.0, 3.7, 3.7, 3.6]}, {"step": "Cu(dmap)2* → Cu(dmap)* + dmap*", "rev-vdW-DF2": [-0.71, 0.6, 8.0, 9.1, 9.9], "r²SCAN+rVV10": [-0.54, 0.76, 6.3, 7.7, 8.7], "optB88-vdW": [-0.68, 0.6, 8.0, 9.1, 9.9], "RPBE": [-1.02, 0.03, 13.0, 13.1, 13.1], "bonds_at_the_saddle": "Cu–O 3.07 Å", "log10_prefactor": 14.4}, {"step": "Cu(dmap)* → Cu* + dmap*", "note": "Its top is the highest of several saddles.", "rev-vdW-DF2": [0.02, 0.54, 7.0, 7.9, 8.6], "r²SCAN+rVV10": [0.34, 0.78, 4.3, 5.8, 6.8], "optB88-vdW": [-0.05, 0.46, 7.8, 8.6, 9.2], "RPBE": [0.25, 0.64, 5.8, 7.0, 7.8], "bonds_at_the_saddle": "Cu–N 2.79 Å", "log10_prefactor": 12.7}, {"step": "Cu* → Cu(s)", "reaction_energy_eV": {"rev-vdW-DF2": -0.56, "r²SCAN+rVV10": -0.84, "optB88-vdW": -0.5, "RPBE": -0.47}}]}, {"dose": "H2", "sum": "2 dmap* + H2(g) → 2 Hdmap(g)", "steps": [{"step": "H2(g) → H2*", "rev-vdW-DF2": [-0.05, 0.0, 5.8, 5.7, 5.7], "r²SCAN+rVV10": [-0.05, 0.0, 5.8, 5.7, 5.7], "optB88-vdW": [-0.06, 0.0, 5.8, 5.7, 5.7], "RPBE": [0.01, 0.01, 5.8, 5.7, 5.7]}, {"step": "H2* → 2 H*", "rev-vdW-DF2": [-0.36, 0.49, 6.2, 6.9, 7.3], "r²SCAN+rVV10": [-0.34, 0.64, 4.6, 5.6, 6.2], "optB88-vdW": [-0.46, 0.47, 6.5, 7.1, 7.5], "RPBE": [-0.26, 0.63, 4.7, 5.7, 6.3], "bonds_at_the_saddle": "H–H 0.97 Å", "log10_prefactor": 11.2}, {"step": "dmap* + H* → Hdmap*", "times": "2", "rev-vdW-DF2": [1.08, 1.37, -1.3, 1.2, 2.9], "r²SCAN+rVV10": [0.96, 1.39, -1.6, 0.9, 2.7], "optB88-vdW": [1.26, 1.48, -2.6, 0.1, 2.0], "RPBE": [0.95, 1.37, -1.4, 1.1, 2.8], "bonds_at_the_saddle": "O–H 1.26 Å", "log10_prefactor": 13.2}, {"step": "Hdmap* → Hdmap(g)", "times": "2", "rev-vdW-DF2": [1.5, 1.5, 3.4, 6.0, 7.8], "r²SCAN+rVV10": [1.68, 1.68, 1.4, 4.4, 6.4], "optB88-vdW": [1.6, 1.6, 2.3, 5.1, 7.0], "RPBE": [0.24, 0.24, 13.0, 13.1, 13.1], "log10_prefactor": 19.1}]}]}, "competing_reactions": {"fastest_steps_of_each_reactant_and_ligand": {"Cu(dmap)2*": [{"step": "Cu(dmap)2* → Cu(dmap)* + dmap*", "values": "as above"}, {"step": "Cu(dmap)2* → Cu(CH3N(CH3)CH2C(CH3)O)(dmap)* + H*", "rev-vdW-DF2": [0.67, 1.88, -3.3, -0.2, 2.0], "r²SCAN+rVV10": [0.83, 2.11, -5.8, -2.3, 0.3], "optB88-vdW": [0.63, 1.87, -3.2, -0.1, 2.1], "RPBE": [0.85, -0.6, 2.0, 3.9], "bonds_at_the_saddle": "C–H 2.09 Å", "log10_prefactor": 16.3}, {"step": "Cu(dmap)2* + H* → Cu(dmap)* + Hdmap*", "rev-vdW-DF2": [0.37, 1.91, -4.7, -1.3, 1.2], "r²SCAN+rVV10": [0.43, 2.01, -5.8, -2.1, 0.4], "optB88-vdW": [0.58, 2.07, -6.5, -2.7, -0.1], "RPBE": [-0.07, 1.5, -0.4, 2.3, 4.2], "bonds_at_the_saddle": "Cu–O 2.47 Å, O–H 1.29 Å", "log10_prefactor": 15.5}, {"step": "Cu(dmap)2* → Cu(dmap)2(g)", "rev-vdW-DF2": [5.0, 5.0, -32.7, -23.6, -17.2], "r²SCAN+rVV10": [5.22, 5.22, -35.0, -25.5, -18.9], "optB88-vdW": [5.29, 5.29, -35.7, -26.1, -19.4], "RPBE": [2.72, 2.72, -8.4, -3.5, -0.1], "log10_prefactor": 20.4}], "AlCl3*": [{"step": "AlCl3* → AlCl2* + Cl*", "rev-vdW-DF2": [0.15, 0.56, 7.0, 8.0, 8.7], "r²SCAN+rVV10": [0.25, 0.76, 4.9, 6.3, 7.2], "optB88-vdW": [0.13, 0.55, 7.1, 8.1, 8.8], "RPBE": [0.26, 0.75, 5.0, 6.4, 7.3], "bonds_at_the_saddle": "Al–Cl 2.87 Å", "log10_prefactor": 12.9}, {"step": "AlCl3* → AlCl3(g)", "rev-vdW-DF2": [2.21, 2.21, -6.3, -2.4, 0.3], "r²SCAN+rVV10": [2.38, 2.38, -8.1, -3.8, -0.9], "optB88-vdW": [2.28, 2.28, -7.0, -3.0, -0.2], "RPBE": [1.41, 1.41, 2.2, 4.6, 6.3], "log10_prefactor": 17.1}], "H2*": [{"step": "H2* → H2(g)", "rev-vdW-DF2": [0.05, 0.05, 12.0, 12.0, 11.9], "r²SCAN+rVV10": [0.05, 0.05, 12.1, 12.0, 11.9], "optB88-vdW": [0.06, 0.06, 11.9, 11.9, 11.8], "RPBE": [-0.01, 0.0, 12.7, 12.5, 12.4], "log10_prefactor": 12.4}, {"step": "H2* → 2 H*", "values": "as above"}], "dmap*": [{"step": "dmap* → CH3N(CH3)CH2C(CH3)O* + H*", "rev-vdW-DF2": [0.26, -2.3, 0.4, 2.4], "r²SCAN+rVV10": [0.34, 1.68, -3.0, -0.1, 1.9], "optB88-vdW": [0.18, -2.3, 0.4, 2.3], "RPBE": [0.37, 1.59, -2.0, 0.6, 2.5], "bonds_at_the_saddle": "C–H 2.02 Å", "log10_prefactor": 14.7}]}, "the_precursor_alone": {"about": "One dose and purge of the precursor on the clean face at 400 °C, in rev-vdW-DF2's simulation.", "gases_given_off_less_taken_up_per_nm2": {"CH3N(CH3)CH2C(CH3)O(g)": 4600, "Cu(dmap)2(g)": -3500, "Hdmap(g)": 2400, "H2(g)": 1100, "CH3NCH2(g)": 2.9, "HCN(g)": 0.32, "CH3CCH(g)": 0.077}, "left_on_each_nm2": {"Cu*": 8.2, "O*": 3.2, "CHCC*": 3.1, "C*": 0.25}, "one_of_its_routes": "Cu(dmap)2(g) → Cu(s) + Hdmap(g) + CH3N(CH3)CH2C(CH3)O(g)", "steps": [{"step": "Cu(dmap)2(g) → Cu(dmap)2*", "values": "as above"}, {"step": "Cu(dmap)2* → Cu(dmap)* + dmap*", "values": "as above"}, {"step": "Cu(dmap)* → Cu* + dmap*", "values": "as above"}, {"step": "dmap* → CH3N(CH3)CH2C(CH3)O* + H*", "values": "as above"}, {"step": "dmap* + H* → Hdmap*", "values": "as above"}, {"step": "Hdmap* → Hdmap(g)", "values": "as above"}, {"step": "CH3N(CH3)CH2C(CH3)O* → CH3N(CH3)CH2C(CH3)O(g)", "rev-vdW-DF2": [2.81, 2.81, -8.6, -3.6, -0.1], "r²SCAN+rVV10": [2.95, 2.95, -10.1, -4.8, -1.1], "optB88-vdW": [3.01, 3.01, -10.8, -5.4, -1.6], "RPBE": [1.32, 1.32, 7.3, 9.5, 11.1], "log10_prefactor": 21.1}, {"step": "Cu* → Cu(s)", "values": "as above"}]}, "by_thermodynamics": {"about": "Each reactant's most favourable overall reaction by itself or with the film, whatever its rate, among the calculated solids and this network's gases, by rev-vdW-DF2's free energy at 300 °C.", "Cu(dmap)2": {"reaction": "82/5 CuAl(s) + Cu(dmap)2(g) → 29/15 Cu9Al4(s) + 2/3 Al2O3(s) + 4/3 Al4C3(s) + 2 AlN(s) + 6 CH4(g)", "electronic energy, and free energy at 200, 300 and 400 °C with each gas at 1 bar, in eV": {"rev-vdW-DF2": [-16.67, -20.21, -20.8, -21.41], "r²SCAN+rVV10": [-18.02, -21.56, -22.15, -22.75], "optB88-vdW": [-17.95, -21.49, -22.09, -22.69], "RPBE": [-14.76, -18.3, -18.89, -19.49]}, "agreement": "The functionals agree on the sign at 300 °C, where they differ by up to 3.26 eV, or 16% of its mean size."}, "AlCl3": {"reaction": "AlCl3(g) → 1/2 [AlCl3]2(g)", "electronic energy, and free energy at 200, 300 and 400 °C with each gas at 1 bar, in eV": {"rev-vdW-DF2": [-0.63, -0.22, -0.14, -0.06], "r²SCAN+rVV10": [-0.72, -0.3, -0.23, -0.15], "optB88-vdW": [-0.65, -0.24, -0.16, -0.08], "RPBE": [-0.46, -0.05, 0.03, 0.11]}, "agreement": "The functionals disagree on the sign at 300 °C, where they differ by up to 0.26 eV, or 186% of its mean size."}, "H2": "none"}, "decomposition_in_the_gas": {"method": "Single points in Gaussian bases in our DFT code, on PBE0-D3(BJ) structures, for the single steps that a search with the learned potential OrbMol-v2 found likeliest. Saddles have transition-state theory's rates, and bonds that break without one a ceiling, from rejoining at every collision. The rates are for 10 Pa of the vapour in 100 Pa of N2, and are forward ones alone, so less is lost where the products rejoin. Surfaces, chains and routes of several steps aren't counted, and can be far faster. Against 5 measured rates of silanes' and aluminium alkyls' eliminations at high pressure, the rates were off by a mean factor of 18.1 in ωB97M-V, 19.8 in PBE0-D3(BJ) and 86.0 in r²SCAN-D4. As free-energy barriers, in ωB97M-V, 8 differences between them of over 0.2 eV (0.68 on average) were 29% off, and 100% had the right sign. So ωB97M-V missed our pass mark (tenfold, with differences under 50% off and 85% right in sign). No transition metal's rate was checked, nor the slowing at low pressure. These rates aren't in the simulation.", "Cu(dmap)2": {"fastest_at_400_°C": "Cu(dmap)2 → CuH(dmap) + CH3N(CH3)CH2C(CH3)O", "log10 of the calculated channels' forward rate per second at 200, 300 and 400 °C": {"ωB97M-V": [-3.4, -0.4, 1.7], "PBE0-D3(BJ)": [-2.5, 0.4, 2.4], "r²SCAN-D4": [-1.3, 1.3, 3.2], "ωB97M(2)": [-3.2, -0.2, 1.9]}}, "AlCl3": {"fastest_at_400_°C": "AlCl3 → AlCl2 + Cl", "log10 of a ceiling on the calculated channels' forward rate per second at 200, 300 and 400 °C": {"ωB97M-V": [-40.4, -30.4, -24.0], "PBE0-D3(BJ)": [-38.6, -28.8, -22.6], "r²SCAN-D4": [-38.8, -29.1, -22.9], "ωB97M(2)": [-39.3, -29.6, -23.4], "CCSD(T)": [-39.3, -29.6, -23.4]}, "notes_on_the_results": {"doubts": ["The splitting of Al2Cl6 isn't counted as decomposition. In ωB97M-V, 0.134% of the formula units in 10 Pa are single AlCl3 at 100 °C, and 99.8% at 400 °C. The total lacks their reactions with each other, and the oligomers' own channels."]}}, "H2": {"fastest_at_400_°C": "H2 → 2 H", "log10 of a ceiling on the calculated channels' forward rate per second at 200, 300 and 400 °C": {"ωB97M-V": [-39.8, -31.6, -25.8], "PBE0-D3(BJ)": [-38.0, -30.1, -24.5], "r²SCAN-D4": [-39.4, -31.3, -25.6], "ωB97M(2)": [-39.8, -31.6, -25.8], "CCSD(T)": [-40.2, -31.9, -26.1]}}}}, "simulated_growth": {"about": "Simulated every 25 °C. Growth is the metal's atoms a nm² in the last cycle, and counts from 0.15. It's unlimited, as in chemical vapour deposition, if it's over 30 or if a dose of the precursor by itself still deposits over a quarter as much after 200 to 1,900 s of it, on the shared steps, which lack any traps or routes that this cycle's add. That deposit may then still be changing, by tenfold or more. What one reactant deposits otherwise is named at about that share, and etching is a net loss of the metal. Such rates assume an endless supply of gas. Self-limited growth needn't be saturated, since the cycle may clear the residues that stop a reactant by itself. A window is where growth is self-limited, the metal's share of the deposit is within 9 at.% of the film's, the precursor doesn't go on depositing with its residues, and no foreign solid is named. One is named only if it's favoured at the end of every dose (in unlimited growth, of the precursor's), among the elements and the incomplete set of compounds, nearly all binary, that were calculated. The face also has to hold over one atom a nm² of each of its foreign elements, even if only in whole ligands, so a solid may be favoured within a window too. Of several, the one that gains most for each of its atoms is named, though another may be more stable. Where the cycles swing, and no solid passes that test in all of them, one that passes it in over half of them is named. Wherever growth passed those tests as self-limited, up to five cycles were also run with the precursor's dose 100 times as long, and likewise with that of any co-reactant with Al or Zn. The precursor's part of a deposit is its metal, and that co-reactant's is all the rest. Unless that part was then under 4.5 atoms a nm², or under 7.5 times the usual growth, whole runs followed with the dose 10 and 100 times as long, and one that swings gives its mean. A rise from one length to the next is steep if each usual dose's length adds over 0.15 atoms a nm², and over a quarter of the usual growth. Growth doesn't count as self-limited where that part passes 45 atoms a nm² (80 for the precursor on a metal, with a co-reactant of Si or B, or with one of Al or Zn where the precursor alone deposits under 0.15) with or after a steep rise, even if it then levels off. Where the hundredfold dose gave under 45, but over 13.5 and over 22.5 times the usual growth, a dose 1,000 times as long was run too, which counts only if its own rise is steep. All those runs start from the clean face, which a longer dose can poison sooner, so a rise can be missed. The amounts are given up to 400 °C, and not for the further runs. All four functionals put every checked deposition from a halide, a carbonyl or RuO4 too far uphill, by about half of its enthalpy's mean size, so a lack of growth, or etching, may be false even where they agree.", "doubt": "Any metal from the precursor by itself grows at this compound face's rates, though it would soon cover the face, so such growth may be false. As the precursor lands, a ligand already lets go of much of its hold on the metal, so its binding includes that, and its first barriers aren't those of the whole molecule. Whether a search finds such a form is partly chance, and can make similar precursors' binding differ by over 2 eV. The precursor's carbon has no sink in the model's main runs, so any that stays shuts the face, and limits the growth by assumption. A lack of deposition by the precursor alone, or a window's upper end, is therefore no sign that it's stable. In the other limit, if its carbon can also become graphite with no barrier, which may be too easy, the precursor alone first goes on depositing at 175 °C in rev-vdW-DF2. Only bare C atoms and chains become graphite, so any other fragments can jam the face, and delay that by over 100 K. At 125 to 150 °C in RPBE the cycles don't settle, but swing, and their mean is given. Such swings need the model's uniform layer, and may not be real. Near or below the simulated amounts of Cl* and O*, DFT's layers rebuild the face or react, so their saturation is unsure, and a real face may go on reacting.", "rev-vdW-DF2": {"outcomes": {"50 °C": "no growth of CuAl", "75 to 125 °C": "self-limited growth, off the film's composition", "150 °C": "no growth of CuAl, with solid C favoured", "175 to 650 °C": "unlimited growth, off the film's composition, with solid C favoured"}, "°C": [100, 150, 200, 250, 300, 350, 400], "Cu in a cycle": [0.4, 0.12, 0.73, 4.1, 31, 190, 870], "Al in a cycle": [0, 0, 0, 0, 0, 0, 0], "Cu from the precursor alone, with no sink for its carbon": [0, 0.046, 0.89, 2.9, 28, 220, 880], "Cu from the precursor alone, if its residues can form solids, and its carbon graphite, with no barrier": [0, 0.046, 0.89, 2.9, 29, 210, 870], "still_changing_in_the_last_cycle": "200 °C", "earlier_cycles_that_did_grow_where_the_last_doesn't,_if_ten_or_more": {"50 °C": 10, "150 °C": 11}, "C left in broken ligands by its first dose": [0, 0, 0, 4.3, 9.5, 9.6, 9.6], "at_50_°C_where_the_cycles_give_no_growth": {"left_on_each_nm2": {"Cl*": 8.2, "Cu*": 8.1, "dmap*": 3.9, "H*": 0.18}, "most_limiting_step": "dmap* + H* → Hdmap*, in the dose and purge of H2. Its barrier on the bare face is 1.37 eV. Made ten times faster both ways, it raises the growth a few cycles later from 0.1 to 0.42, the most of 5 tried that pile up no residue. Over the last 20 of 200 more cycles the mean growth is 0.42 with that haste, and 0.1 without."}}, "r²SCAN+rVV10": {"outcomes": {"50 to 100 °C": "no growth of CuAl", "125 to 150 °C": "self-limited growth, off the film's composition", "175 °C": "self-limited growth, off the film's composition, with solid C favoured", "200 to 650 °C": "unlimited growth, off the film's composition, with solid C favoured"}, "°C": [100, 150, 200, 250, 300, 350, 400], "Cu in a cycle": [0.092, 0.35, 0.51, 0.87, 6.7, 51, 280], "Al in a cycle": [0, 0, 0, 0, 0, 0.018, 0.091], "Cu from the precursor alone, with no sink for its carbon": [0, 0.0072, 0.2, 0.73, 6.7, 51, 280], "Cu from the precursor alone, if its residues can form solids, and its carbon graphite, with no barrier": [0, 0.0072, 0.2, 0.73, 6.7, 51, 280], "still_changing_in_the_last_cycle": "50 °C", "earlier_cycles_that_did_grow_where_the_last_doesn't,_if_ten_or_more": {"100 °C": 46}, "C left in broken ligands by its first dose": [0, 0, 0, 1.2, 8.8, 7.5, 7.3], "at_100_°C_where_the_cycles_give_no_growth": {"left_on_each_nm2": {"Cl*": 8.2, "dmap*": 3.9, "Cu*": 1.4}, "most_limiting_step": "H2* → 2 H*, in the dose and purge of H2. Its barrier on the bare face is 0.64 eV. Made ten times faster both ways, it raises the growth a few cycles later from 0.092 to 0.18, the most of 4 tried that pile up no residue. Over the last 20 of 200 more cycles the mean growth is 0.18 with that haste, and 0.091 without."}}, "optB88-vdW": {"outcomes": {"50 to 100 °C": "no growth of CuAl", "125 °C": "no growth of CuAl, with solid C favoured", "150 °C": "self-limited growth, off the film's composition, with solid C favoured", "175 to 450 °C": "unlimited growth, off the film's composition, with solid C favoured", "475 °C": "unlimited growth, off the film's composition", "500 to 650 °C": "unlimited growth, off the film's composition, with solid C favoured"}, "°C": [100, 150, 200, 250, 300, 350, 400], "Cu in a cycle": [0.031, 0.23, 0.68, 2.0, 22, 140, 710], "Al in a cycle": [0, 0, 0, 0, 0, 0, 0], "Cu from the precursor alone, with no sink for its carbon": [0, 0, 0.76, 1.5, 10, 130, 710], "Cu from the precursor alone, if its residues can form solids, and its carbon graphite, with no barrier": [0, 0, 0.76, 1.5, 10, 130, 710], "still_changing_in_the_last_cycle": "250 and 475 °C", "C left in broken ligands by its first dose": [0, 0, 0, 4.0, 9.8, 9.6, 9.7], "at_125_°C_where_the_cycles_give_no_growth": {"left_on_each_nm2": {"Cl*": 8.2, "Cu*": 8.1, "dmap*": 4.0}, "most_limiting_step": "dmap* + H* → Hdmap*, in the dose and purge of H2. Its barrier on the bare face is 1.48 eV. Made ten times faster both ways, it raises the growth a few cycles later from 0.066 to 0.35, the most of 6 tried that pile up no residue. Over the last 20 of 200 more cycles the mean growth is 0.35 with that haste, and 0.066 without."}}, "RPBE": {"outcomes": {"50 to 100 °C": "no growth of CuAl", "125 to 150 °C": "self-limited growth, off the film's composition", "175 to 400 °C": "unlimited growth, off the film's composition, with solid C favoured", "425 to 575 °C": "unlimited growth, off the film's composition", "600 to 650 °C": "unlimited growth, off the film's composition, with solid C favoured"}, "°C": [100, 150, 200, 250, 300, 350, 400], "Cu in a cycle": [0, 0.39, 0.82, 7.3, 82, 650, 3600], "Al in a cycle": [0, -0.24, 0, 0, 0, 0, 0], "Cu from the precursor alone, with no sink for its carbon": [0, 0, 0.5, 7.1, 82, 650, 3600], "Cu from the precursor alone, if its residues can form solids, and its carbon graphite, with no barrier": [0, 0, 0.5, 7.1, 82, 650, 3600], "still_changing_in_the_last_cycle": "100 °C", "where_the_film_loses_almost_only_Al,_which_can't_last": "75 °C", "where_the_layer_swings_from_cycle_to_cycle_so_that_the_last_ones'_mean_is_given": "125 to 150 °C", "C left in broken ligands by its first dose": [0, 0, 0, 0, 0, 0, 0], "at_100_°C_where_the_cycles_give_no_growth": {"left_on_each_nm2": {"Cu*": 8.2, "Cl*": 4.1, "Cu(dmap)*": 2.4, "dmap*": 0.07}, "most_limiting_step": "The face is still slowly filling with C, N and O, of which the doses remove less than they bring."}}, "rev-vdW-DF2, if every adsorbate crowds every other": {"50 to 175 °C": "no growth of CuAl", "200 °C": "no growth of CuAl, with solid Al2O3 favoured", "225 to 275 °C": "no growth of CuAl", "300 °C": "no growth of CuAl, with solid C favoured", "325 to 500 °C": "unlimited growth, off the film's composition, with solid C favoured", "525 to 650 °C": "unlimited growth, off the film's composition"}, "rev-vdW-DF2, if a metal atom can join or leave the film with one halogen, as at a kink": {"50 °C": "no growth of CuAl", "75 to 125 °C": "self-limited growth, off the film's composition", "150 °C": "no growth of CuAl, with solid C favoured", "175 to 650 °C": "unlimited growth, off the film's composition, with solid C favoured"}}, "one_simulated_cycle": {"about": "Cycle 100 of rev-vdW-DF2's simulation at 100 °C, on each nm². Only the largest amounts are given.", "doses": [{"dose": "Cu(dmap)2", "gases_given_off_less_taken_up": {"Cu(dmap)2(g)": -0.42, "Hdmap(g)": 0.0072}, "left_after_its_purge": {"Cl*": 8.2, "Cu*": 8.1, "dmap*": 4.1}, "change_in_solids": {"Cu(s)": 0.42}}, {"dose": "AlCl3", "gases_given_off_less_taken_up": {"Cu(dmap)2(g)": 0.015}, "left_after_its_purge": {"Cl*": 8.2, "Cu*": 8.1, "dmap*": 4.0}, "change_in_solids": {}}, {"dose": "H2", "gases_given_off_less_taken_up": {"Hdmap(g)": 0.79, "H2(g)": -0.4}, "left_after_its_purge": {"Cl*": 8.2, "Cu*": 8.1, "dmap*": 3.2}, "change_in_solids": {}}]}, "simulated_window_up_to_400_°C": {"rev-vdW-DF2": "none", "r²SCAN+rVV10": "none", "optB88-vdW": "none", "RPBE": "none", "agreement": "No functional has one.", "rev-vdW-DF2, if every adsorbate crowds every other": "none", "rev-vdW-DF2, if a metal atom can join or leave the film with one halogen, as at a kink": "none", "self-limited growth, without the window's other conditions": {"rev-vdW-DF2": "75 to 125 °C", "r²SCAN+rVV10": "125 to 175 °C", "optB88-vdW": "150 °C", "RPBE": "125 to 150 °C"}}}